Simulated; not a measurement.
{"formula": "La5CuS8", "space_group": "I-4", "property": "refractive index and optical absorption", "method": {"name": "r²SCAN by independent particles, moved to HSE06's gap, without excitons, local fields, phonons or spin–orbit coupling", "program": "dft", "known_error": "In our tests on 54 crystals with direct gaps over 1.2 eV, it missed the refractive index measured below the gap by 3% on average, while Abbe numbers were about a quarter too high, and absorption near the edge was often only half the measured."}, "notes": ["r²SCAN misplaces the f levels of La, so the transitions from or to them are unreliable.", "The onsets share the error of HSE06's gap. In our tests on 80 compounds of Cu or Ag, HSE06 missed the measured gap by 0.35 eV on average, and was usually too narrow.", "The remaining notes are on the crystal's structure and ground state.", "r²SCAN puts Cu's and Ag's filled d levels too high, so such a compound's gap is typically 0.6 to 1.1 eV too narrow, and can close."], "values": {"refractive_index_at_long_wavelengths": 2.6, "electronic_permittivity": 6.78, "refractive_index_at_589_nm": 2.79, "refractive_index_at_589_nm_by_polarisation": {"across c": 2.81, "along c": 2.75}, "birefringence_at_long_wavelengths": 0.032, "birefringence_at_589_nm": 0.061, "abbe_number": null, "onset_of_direct_absorption_at_1_per_μm_eV": 2.58, "onset_above_band_gap_eV": 0.59, "onset_of_direct_absorption_at_10_per_μm_eV": 3.36, "direct_absorption_at_589_nm_per_μm": 0, "efficiency_of_an_ideal_solar_cell_0.5_μm_thick_by_direct_absorption_percent": 8.0}, "structure": {"cell": {"a": 8.612, "c": 8.863}, "sites": [["La", "2a", 0, 0, 0], ["La", "8g", 0.1329, 0.2497, 0.6167], ["Cu", "2c", 0, 0.5, 0.25], ["S", "8g", 0.062, 0.1955, 0.2934], ["S", "8g", 0.0787, 0.3163, 0.9295]], "relaxed_in": "r²SCAN", "starting_structure": "a calculated one from the Alexandria database"}, "ground_state": {"method": "r²SCAN", "program": "dft", "energy_above_hull_meV_per_atom": 103, "magnetic_order": "none"}, "notes_on_the_results": {"notes": ["Every transition is moved up by 1.02 eV, which makes the least direct gap 2.56 eV, as in HSE06. The band gap in HSE06 is 2.00 eV, and without phonons nothing is absorbed between the two.", "The transition across r²SCAN's least direct gap, at Γ, is forbidden or nearly so: its Kane energy 2|p|²/m is under 0.01 eV. The first transition at that point whose mean Kane energy is 1 eV or more lies 1.36 eV higher.", "Some polarisation reaches 1 per μm at 2.57 eV, and at 2.66 eV all of them do, a spread of 0.08 eV. By axis, it is first reached at 2.57 eV across c and 2.66 eV along c.", "Up to 10 eV, the mean ε₂, smoothed by 0.1 eV, has peaks of 1.4 at 2.8 eV and 10 at 5.5 eV.", "The mean index rises by 0.2664 from 656 to 486 nm, for an Abbe number of 6.7, which doesn't count, since the crystal absorbs at or near those wavelengths.", "Sunlight (AM1.5G) offers 14.7 mA/cm² above the band gap of 2.00 eV, of which a film 500 nm thick on a mirror, with no reflection at its front, absorbs 5.2 by direct transitions. With only the radiative loss of a perfect absorber with that gap, a film's efficiency would be 8.0%. With so indirect a gap a real film also absorbs with a phonon's help, as silicon does, and could be far more efficient."]}, "run_times": {"this_property": ["HSE06 single point (14 atoms, 4×4×4 k-mesh): 26 s on 16 vCPUs (AMD EPYC).", "r²SCAN single point with independent-particle optics (14 atoms, 4×4×4 k-mesh, 182 bands, k·p interpolation between the k-points): 91 s on 4 vCPUs (AMD EPYC).", "r²SCAN single point with independent-particle optics (14 atoms, 4×4×4 k-mesh, 1 k-point for the optics, 85 empty bands): 35 s on 4 vCPUs (AMD EPYC).", "Together these used 15 vCPU-minutes."]}}